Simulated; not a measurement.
{"formula": "Sm3Si6N11", "space_group": "P4bm", "property": "piezoelectric response", "method": {"name": "r²SCAN, from the Berry phases and stresses of strained cells, the Born charges and the vibrations at Γ, at 0 K", "program": "our DFT code", "known_error": "In our tests of r²SCAN on three crystals like wurtzite, d₃₃ was 2 to 20% from the measured one, and a soft crystal's coefficients, or those whose electrons' and atoms' parts largely cancel, can be much further off; none of those tests used our PAW files with 4f in the core."}, "notes": ["The coefficients are the independent ones of one domain, in Voigt's notation, with x along a and y in the plane of a and b. e is for a held strain, and d for a free crystal. Both change sign in the inverted crystal.", "The remaining notes are on the crystal's structure and ground state.", "Sm is calculated as trivalent, with its 4f electrons held in the core, so their moment and levels are left out. Its PAW file is pslibrary's, regenerated with an added f projector that was set by agreement with VASP.", "Sm's empty 4f level may really lie below the conduction band, and narrow the gap.", "The gap in r²SCAN is usually too narrow, unless a real 4f level lies inside it."], "caution": "Some of these results are doubtful; see the notes after them.", "values": {"largest_longitudinal_e_C_per_m2": 1.49, "largest_longitudinal_d_pC_per_N": 4.7, "largest_shear_d_pC_per_N": 6.5, "size_of_hydrostatic_d_pC_per_N": 5.2, "largest_longitudinal_g_mV_m_per_N": 44.5, "largest_thickness_coupling_k2_percent": 6.8, "largest_shear_thickness_coupling_k2_percent": 3.1, "largest_clamped_film_e31f_C_per_m2": 0.16, "largest_harvesting_figure_GPa": 0.22, "e_C_per_m2": {"e15": -0.62, "e31": -0.42, "e33": -1.49}, "d_pC_per_N": {"d15": -6.5, "d31": -0.3, "d33": -4.7}, "elastic_constants_GPa": {"C11": 297, "C12": 136, "C13": 65.7, "C33": 311, "C44": 94.7, "C66": 146}}, "structure": {"cell": {"a": 10.004, "c": 4.854}, "sites": [["Sm", "2a", 0, 0, 0], ["Sm", "4c", 0.1821, 0.6821, 0.0159], ["Si", "4c", 0.3819, 0.8819, 0.0605], ["Si", "8d", 0.0793, 0.2088, 0.5494], ["N", "2b", 0.5, 0, 0.0907], ["N", "4c", 0.3472, 0.8472, 0.7134], ["N", "8d", 0.0773, 0.2271, 0.1958], ["N", "8d", 0.0796, 0.8199, 0.6651]], "relaxed_in": "r²SCAN", "starting_structure": "a calculated one from the Materials Project"}, "ground_state": {"method": "r²SCAN", "program": "our DFT code", "energy_above_hull_meV_per_atom": 0, "magnetic_order_without_4f_moments": "none"}, "notes_on_the_results": {"notes": ["The longitudinal e is largest in size along c, at −1.49 C/m². Of that, +0.51 comes from the electrons with the atoms held, and −2.00 from the atoms' shifts.", "A plate's most nearly longitudinal thickness vibration has a coupling k² of up to 6.8%, with the plate's normal along c. Along it, the static permittivity with the cell held is 11.1, and the stiffness against stretching is 311 GPa. A shear thickness vibration's k² is up to 3.1%, with the normal along any direction normal to c. Its motion is along (x, y, z) = (0.00, 0.00, 1.00) if the normal lies along x, with an e of 0.62 C/m² in size and a stiffness at zero field of 94.7 GPa. The static permittivity along that normal is 14.2.", "In a film that its substrate holds in the plane, the transverse coefficient e₃₁,f, which is the charge on its faces for a stretch in the plane, is up to 0.16 C/m² in size, with the film's normal along (x, y, z) = (0.61, 0.61, 0.51). With that normal, e₃₁,f is +0.16 C/m² for a stretch along (x, y, z) = (−0.36, −0.36, 0.86), against −0.02 for one across that. Of the +0.16, +0.44 comes from the electrons with the atoms held, and −0.28 from the atoms' shifts, to which the vibration at 185 cm⁻¹ (45% Sm, 30% Si and 25% N, by kinetic energy) gives −0.23. The harvesting figure e₃₁,f²/ε is up to 0.22 GPa, with the normal along (x, y, z) = (0.60, 0.60, 0.52), where the film's relative permittivity is 13.9.", "In size, the largest longitudinal d is 4.7 pC/N, along c. The largest voltage coefficient g of a plate with electrodes on its faces, which is d over the free crystal's permittivity, both along its normal, is 44.5 mV m/N, along c. The largest shear coefficient of any cut is 6.5 pC/N in size, with the field along any direction normal to c, and the shear in a plane that contains the field. The hydrostatic coefficient, which is the polarisation that an equal pressure on all sides gives, is 5.2 pC/N in size. For a field along the polar axis, in whichever sense gives the larger result, the least of the three principal strain coefficients is 0.3 pC/N. That is no further from zero than its error of 0.8 pC/N, so its sign isn't settled."]}, "run_times": {"this_property": ["Our DFT code, r²SCAN DFPT Γ-point phonons, permittivity and Born charges with their ground state (40 atoms, 24 k-points, 96-point k-mesh for the field's response in a reduced basis): 8.6 min on 16 vCPUs (Intel Xeon 6975P-C).", "Our DFT code, r²SCAN single point with Berry-phase polarisation (40 atoms, 45 k-points): 75 s on 4 vCPUs (Intel Xeon Platinum 8488C).", "Our DFT code, r²SCAN single point with Berry-phase polarisation, 4 runs (40 atoms, 45 k-points): 10 to 26 s each on 16 vCPUs, summing to 71 s.", "Together these used 2.7 vCPU-hours."]}}